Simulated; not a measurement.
{"formula": "Ca3Mg2Fe(CO3)6", "space_group": "P-1", "property": "phonon spectrum", "method": {"name": "harmonic phonons by finite displacements in r²SCAN+U", "program": "The DFT code for the forces and phonopy 4.13 for the interpolation, with our own scripts for the force constants and sums", "known_error": "In our tests of r²SCAN on magnetic insulators, mostly with a U, the highest optical frequency at Γ, without any longitudinal shift, was typically 1% from the measured one and at worst 35% (17 crystals), and the entropy, which lacks the spins' part, up to 22% too low (4)."}, "notes": ["The force constants are from frozen waves at 8 distinct wavevectors, on a superlattice that is at least 9 Å across.", "The LO–TO splitting is from Born charges and ε∞ found by perturbation theory with PBEsol+U, on the crystal as relaxed in PBEsol+U, with a U of 3.5 eV on Fe, so the longitudinal modes and the highest frequency are less sure than the rest.", "The optical frequencies at Γ are without the shift of the longitudinal modes.", "On a superlattice under 10 Å across the displacements may be off by 5% or more, since it has few of the long waves on which they rest.", "The sums over the modes are given whether or not the crystal survives to each temperature, and leave out anharmonicity, thermal expansion and the spins' part.", "But for a few atoms, the crystal's cell is nearly 3 copies of a smaller one.", "The smaller cell's bands and phonon branches are folded into this one's zone, so a gap may be direct, or a state or mode lie at Γ, only by that folding.", "An instability between the calculated wavevectors could be missed, as could a weak one to a uniform strain.", "The Debye temperature is that of a Debye spectrum with the same mean frequency, and can lie far from the usual one, which rests on the sound waves.", "The dispersion's lines are in the reciprocal axes of the conventional cell, and run from Γ up to the wave that doubles the primitive cell. A point with * is interpolated, which is least sure for the lowest branches, and can make a real mode imaginary. At ζ = 0 the longitudinal modes have their shift for that direction. On a superlattice under 10 Å across, a low mode with * can be off by half or more, as one was in our test of HfVGe.", "Wavevectors q are in the reciprocal axes of the conventional cell.", "The remaining notes are on the crystal's structure and ground state.", "In our tests on oxides, the gap in r²SCAN with a U missed measured ones by 0.5 eV on average, and was about as often too wide as too narrow.", "r²SCAN+U can choose the wrong magnetic order, or give one to a crystal that really has none."], "values": {"has_imaginary_modes": false, "highest_frequency_cm-1": 1577, "optical_frequencies_at_gamma_cm-1": [73, 74, 106, 113, 128, 132, 136, 144, 149, 149, 152, 157, 157, 172, 180, 180, 184, 190, 202, 207, 215, 215, 221, 224, 227, 227, 238, 244, 261, 268, 269, 280, 292, 295, 298, 302, 303, 307, 310, 311, 322, 338, 343, 348, 354, 356, 356, 364, 365, 373, 391, 706, 710, 711, 713, 716, 718, 720, 721, 724, 724, 726, 728, 858, 859, 863, 864, 867, 870, 1099, 1100, 1100, 1101, 1103, 1103, 1413, 1416, 1428, 1440, 1443, 1449, 1452, 1458, 1485, 1494, 1553, 1557], "highest_longitudinal_frequency_at_gamma_cm-1": 1570, "frequencies_at_zone_boundary_cm-1": {"q = (0, 0, 1/2)": [41, 42, 55, 59, 91, 102, 107, 115, 134, 139, 142, 146, 147, 158, 161, 165, 168, 174, 186, 189, 193, 199, 205, 210, 211, 218, 222, 228, 234, 239, 256, 259, 263, 268, 287, 288, 296, 299, 303, 304, 309, 310, 312, 323, 340, 344, 354, 355, 356, 358, 365, 366, 405, 429, 705, 710, 711, 715, 718, 719, 719, 721, 724, 725, 725, 728, 858, 859, 864, 864, 867, 870, 1098, 1100, 1100, 1101, 1102, 1103, 1415, 1416, 1434, 1447, 1448, 1459, 1460, 1462, 1511, 1539, 1570, 1571], "q = (1/2, 1/2, 0)": [71, 98, 104, 112, 115, 125, 131, 134, 140, 141, 141, 144, 156, 163, 166, 177, 178, 191, 191, 193, 199, 207, 211, 216, 218, 222, 235, 236, 240, 245, 246, 259, 263, 276, 282, 293, 302, 303, 308, 308, 311, 313, 320, 329, 332, 334, 340, 344, 354, 360, 363, 365, 374, 386, 702, 706, 711, 711, 713, 714, 718, 719, 722, 722, 725, 725, 858, 862, 863, 863, 868, 868, 1098, 1099, 1099, 1100, 1102, 1102, 1408, 1438, 1451, 1457, 1464, 1467, 1488, 1493, 1495, 1524, 1538, 1547], "q = (1/2, 0, 0)": [72, 105, 106, 112, 123, 131, 133, 137, 142, 143, 152, 154, 157, 160, 166, 177, 179, 182, 188, 190, 193, 198, 205, 212, 217, 224, 226, 236, 238, 245, 248, 262, 271, 278, 279, 296, 298, 301, 305, 308, 312, 314, 316, 332, 334, 339, 343, 350, 357, 357, 360, 364, 373, 384, 701, 707, 712, 712, 713, 715, 717, 718, 721, 722, 724, 725, 858, 862, 862, 863, 867, 868, 1098, 1099, 1099, 1100, 1102, 1102, 1403, 1443, 1444, 1454, 1460, 1467, 1483, 1499, 1509, 1521, 1538, 1547], "q = (0, 1/2, 0)": [78, 86, 86, 97, 98, 122, 131, 133, 134, 138, 144, 144, 159, 161, 163, 163, 164, 172, 182, 183, 183, 194, 198, 202, 203, 209, 215, 217, 231, 245, 248, 257, 258, 271, 275, 276, 296, 299, 306, 309, 310, 312, 313, 331, 338, 350, 357, 357, 359, 365, 378, 393, 407, 421, 706, 709, 710, 715, 717, 718, 720, 721, 723, 724, 725, 726, 860, 864, 868, 868, 872, 873, 1098, 1100, 1101, 1101, 1103, 1103, 1400, 1422, 1430, 1437, 1438, 1449, 1459, 1462, 1481, 1485, 1486, 1547], "q = (0, 1/2, 1/2)": [84, 88, 99, 100, 111, 117, 126, 127, 128, 140, 143, 146, 147, 148, 165, 172, 174, 176, 177, 186, 187, 188, 190, 194, 206, 210, 214, 235, 235, 238, 252, 256, 261, 267, 270, 284, 288, 297, 299, 301, 308, 312, 318, 326, 347, 348, 353, 357, 359, 362, 378, 399, 411, 423, 707, 710, 710, 713, 714, 718, 720, 721, 724, 724, 725, 727, 860, 864, 866, 867, 874, 876, 1099, 1100, 1100, 1101, 1103, 1103, 1400, 1425, 1425, 1428, 1433, 1447, 1460, 1464, 1466, 1478, 1528, 1534], "q = (1/2, 1/2, 1/2)": [85, 90, 99, 110, 114, 116, 125, 141, 141, 153, 153, 158, 165, 165, 166, 172, 175, 178, 185, 194, 202, 204, 209, 210, 220, 224, 233, 236, 237, 246, 252, 255, 262, 272, 288, 289, 296, 296, 306, 312, 313, 316, 320, 326, 333, 337, 344, 345, 355, 360, 361, 367, 375, 385, 701, 707, 712, 712, 713, 715, 717, 718, 719, 722, 723, 728, 858, 862, 862, 863, 868, 868, 1098, 1099, 1099, 1100, 1102, 1102, 1416, 1438, 1443, 1455, 1464, 1465, 1486, 1487, 1508, 1524, 1539, 1545], "q = (1/2, 0, 1/2)": [92, 102, 109, 112, 120, 123, 135, 138, 143, 149, 149, 155, 157, 164, 165, 166, 172, 173, 186, 197, 202, 205, 209, 216, 220, 223, 232, 234, 235, 243, 248, 251, 258, 275, 284, 289, 301, 303, 305, 307, 310, 314, 320, 327, 336, 338, 348, 351, 356, 357, 362, 363, 376, 386, 700, 708, 710, 710, 714, 714, 718, 718, 721, 722, 723, 727, 858, 862, 862, 863, 868, 868, 1098, 1099, 1099, 1100, 1102, 1102, 1403, 1443, 1448, 1449, 1460, 1464, 1488, 1498, 1506, 1524, 1541, 1543]}, "dispersion_cm-1": {"(ζ, 0, 0)": {"ζ = 0": [0, 0, 0, 73, 74, 106, 113, 129, 132, 137, 146, 149, 151, 156, 157, 166, 172, 180, 181, 184, 190, 202, 209, 215, 216, 221, 224, 227, 227, 240, 244, 265, 269, 272, 280, 292, 296, 300, 302, 303, 308, 310, 318, 326, 340, 343, 348, 354, 356, 362, 364, 373, 391, 431, 706, 710, 711, 713, 716, 718, 720, 721, 724, 725, 726, 729, 859, 859, 863, 864, 867, 870, 1099, 1100, 1100, 1101, 1103, 1103, 1416, 1428, 1435, 1443, 1449, 1450, 1458, 1485, 1494, 1549, 1553, 1557], "ζ = 1/4*": [57, 78, 92, 93, 100, 115, 121, 131, 140, 143, 146, 148, 157, 160, 163, 166, 176, 180, 187, 191, 194, 203, 204, 216, 219, 220, 222, 232, 237, 243, 252, 255, 263, 280, 281, 286, 289, 295, 300, 311, 313, 315, 320, 324, 337, 341, 345, 353, 360, 361, 363, 369, 380, 406, 706, 711, 711, 713, 715, 717, 718, 720, 721, 721, 724, 725, 859, 860, 863, 864, 867, 869, 1098, 1099, 1100, 1101, 1102, 1103, 1412, 1435, 1441, 1449, 1457, 1466, 1471, 1481, 1490, 1538, 1547, 1553], "ζ = 1/2": [72, 105, 106, 112, 123, 131, 133, 137, 142, 143, 152, 154, 157, 160, 166, 177, 179, 182, 188, 190, 193, 198, 205, 212, 217, 224, 226, 236, 238, 245, 248, 262, 271, 278, 279, 296, 298, 301, 305, 308, 312, 314, 316, 332, 334, 339, 343, 350, 357, 357, 360, 364, 373, 384, 701, 707, 712, 712, 713, 715, 717, 718, 721, 722, 724, 725, 858, 862, 862, 863, 867, 868, 1098, 1099, 1099, 1100, 1102, 1102, 1403, 1443, 1444, 1454, 1460, 1467, 1483, 1499, 1509, 1521, 1538, 1547]}, "(0, ζ, 0)": {"ζ = 0": [0, 0, 0, 73, 74, 106, 113, 128, 132, 138, 146, 149, 151, 156, 157, 172, 178, 180, 182, 184, 191, 202, 207, 215, 216, 221, 224, 227, 227, 241, 244, 262, 269, 269, 280, 292, 295, 299, 302, 303, 308, 310, 312, 327, 343, 345, 353, 354, 356, 356, 364, 373, 391, 437, 706, 710, 711, 713, 716, 718, 720, 721, 724, 725, 726, 728, 859, 861, 864, 866, 870, 874, 1099, 1100, 1100, 1101, 1103, 1103, 1413, 1416, 1439, 1443, 1449, 1451, 1458, 1463, 1486, 1494, 1553, 1557], "ζ = 1/4*": [46, 71, 72, 91, 95, 98, 110, 122, 133, 140, 142, 148, 154, 155, 166, 167, 173, 179, 184, 187, 190, 196, 198, 202, 208, 215, 219, 225, 234, 240, 253, 262, 265, 273, 278, 286, 289, 294, 300, 302, 308, 315, 317, 330, 343, 346, 351, 358, 359, 365, 372, 384, 391, 432, 706, 710, 711, 714, 716, 718, 720, 721, 723, 724, 725, 727, 860, 863, 866, 867, 871, 873, 1098, 1100, 1100, 1101, 1103, 1103, 1405, 1422, 1433, 1438, 1441, 1453, 1466, 1473, 1478, 1483, 1506, 1557], "ζ = 1/2": [78, 86, 86, 97, 98, 122, 131, 133, 134, 138, 144, 144, 159, 161, 163, 163, 164, 172, 182, 183, 183, 194, 198, 202, 203, 209, 215, 217, 231, 245, 248, 257, 258, 271, 275, 276, 296, 299, 306, 309, 310, 312, 313, 331, 338, 350, 357, 357, 359, 365, 378, 393, 407, 421, 706, 709, 710, 715, 717, 718, 720, 721, 723, 724, 725, 726, 860, 864, 868, 868, 872, 873, 1098, 1100, 1101, 1101, 1103, 1103, 1400, 1422, 1430, 1437, 1438, 1449, 1459, 1462, 1481, 1485, 1486, 1547]}, "(0, 0, ζ)": {"ζ = 0": [0, 0, 0, 73, 74, 106, 113, 129, 132, 136, 145, 149, 152, 155, 157, 166, 172, 180, 184, 184, 191, 202, 207, 215, 215, 221, 225, 227, 227, 242, 244, 262, 269, 272, 280, 292, 295, 299, 302, 303, 307, 310, 314, 327, 343, 345, 354, 354, 356, 360, 364, 366, 391, 435, 706, 710, 711, 713, 716, 718, 720, 721, 724, 726, 726, 728, 858, 859, 863, 864, 867, 870, 1099, 1100, 1100, 1101, 1103, 1103, 1413, 1416, 1439, 1443, 1449, 1452, 1458, 1484, 1494, 1553, 1557, 1568], "ζ = 1/4*": [22, 29, 55, 59, 83, 86, 120, 129, 133, 139, 145, 147, 151, 156, 161, 164, 166, 175, 182, 188, 196, 202, 203, 211, 216, 219, 225, 228, 229, 240, 250, 259, 268, 271, 282, 289, 298, 300, 302, 304, 308, 310, 314, 325, 341, 344, 354, 355, 355, 359, 365, 366, 397, 433, 706, 710, 711, 714, 717, 718, 720, 721, 724, 726, 726, 728, 858, 859, 863, 864, 867, 870, 1098, 1100, 1100, 1101, 1103, 1103, 1414, 1416, 1436, 1445, 1449, 1452, 1460, 1472, 1504, 1544, 1566, 1569], "ζ = 1/2": [41, 42, 55, 59, 91, 102, 107, 115, 134, 139, 142, 146, 147, 158, 161, 165, 168, 174, 186, 189, 193, 199, 205, 210, 211, 218, 222, 228, 234, 239, 256, 259, 263, 268, 287, 288, 296, 299, 303, 304, 309, 310, 312, 323, 340, 344, 354, 355, 356, 358, 365, 366, 405, 429, 705, 710, 711, 715, 718, 719, 719, 721, 724, 725, 725, 728, 858, 859, 864, 864, 867, 870, 1098, 1100, 1100, 1101, 1102, 1103, 1415, 1416, 1434, 1447, 1448, 1459, 1460, 1462, 1511, 1539, 1570, 1571]}}, "density_of_states": {"bin_width_cm-1": 100, "percent_of_modes": [4, 21, 18, 17, 1, 0, 0, 13, 7, 0, 3, 3, 0, 0, 10, 3]}, "mean_frequency_cm-1": 564, "mean_frequency_by_element_cm-1": {"Ca": 207, "Mg": 315, "Fe": 199, "C": 1019, "O": 519}, "debye_temperature_of_the_mean_frequency_K": 1082, "widest_gap_cm-1": 296, "branch_groups": [{"branches": 54, "range_cm-1": [0, 437], "kinetic_energy_percent": {"O": 60, "Ca": 17, "Mg": 11}}, {"branches": 12, "range_cm-1": [700, 729], "kinetic_energy_percent": {"O": 92}}, {"branches": 6, "range_cm-1": [858, 878], "kinetic_energy_percent": {"C": 77, "O": 23}}, {"branches": 6, "range_cm-1": [1097, 1104], "kinetic_energy_percent": {"O": 100}}, {"branches": 12, "range_cm-1": [1400, 1577], "kinetic_energy_percent": {"C": 73, "O": 27}}], "zero_point_energy_meV_per_atom": 104.8, "vibrational_free_energy_meV_per_atom": {"50 K": 105, "100 K": 104, "200 K": 96, "298 K": 83, "600 K": 11, "1000 K": -132}, "vibrational_entropy_J_per_K_mol_atoms": {"50 K": 0.8, "100 K": 3.8, "200 K": 10.4, "298 K": 16.0, "600 K": 28.7, "1000 K": 39.8}, "isochoric_heat_capacity_J_per_K_mol_atoms": {"50 K": 2.1, "100 K": 6.8, "200 K": 12.4, "298 K": 15.5, "600 K": 20.6, "1000 K": 23.0}, "isochoric_specific_heat_at_298_K_J_per_g_K": 0.794, "mean_on_site_force_constant_N_per_m": {"Ca": 123, "Mg": 159, "Fe": 159, "C": 909, "O": 401}, "rms_displacement_along_one_axis_at_298_K_Å": {"Ca": 0.091, "Mg": 0.083, "Fe": 0.082, "C": 0.082, "O": 0.101}, "rms_displacement_along_one_axis_at_0_K_Å": {"Ca": 0.05, "Mg": 0.052, "Fe": 0.043, "C": 0.051, "O": 0.061}, "rms_displacement_by_axis_at_298_K_Å": {"Ca": {"a": 0.093, "b": 0.087, "c": 0.091}, "Mg": {"a": 0.079, "b": 0.085, "c": 0.083}, "Fe": {"a": 0.08, "b": 0.084, "c": 0.082}, "C": {"a": 0.079, "b": 0.084, "c": 0.082}, "O": {"a": 0.093, "b": 0.11, "c": 0.098}}}, "structure": {"cell": {"a": 4.819, "b": 6.019, "c": 12.374, "alpha": 100.4, "beta": 89.61, "gamma": 113.69}, "sites": [["Ca", "1a", 0, 0, 0], ["Ca", "2i", 0.345, 0.6661, 0.6697], ["Mg", "2i", 0.3316, 0.6682, 0.166], ["Fe", "1b", 0, 0, 0.5], ["C", "2i", 0.0127, 0.0151, 0.7496], ["C", "2i", 0.3234, 0.6466, 0.9192], ["C", "2i", 0.3368, 0.6867, 0.4134], ["O", "2i", 0.0678, 0.9089, 0.6574], ["O", "2i", 0.0721, 0.691, 0.4225], ["O", "2i", 0.1254, 0.5664, 0.8367], ["O", "2i", 0.2113, 0.0989, 0.8322], ["O", "2i", 0.2457, 0.9711, 0.2393], ["O", "2i", 0.2648, 0.7439, 0.0129], ["O", "2i", 0.4063, 0.5995, 0.3198], ["O", "2i", 0.4155, 0.3617, 0.0932], ["O", "2i", 0.4756, 0.2383, 0.5014]], "relaxed_in": "r²SCAN+U (U = 2.5 eV on Fe)", "starting_structure": "a calculated one from the Materials Project"}, "ground_state": {"method": "r²SCAN+U", "program": "dft", "energy_above_hull_meV_per_atom": 0, "magnetic_order": "antiferromagnetic"}, "notes_on_the_results": {"notes": ["The zone's boundary is listed only where a wave doubles the cell. The softest mode there has 51% of its kinetic energy on O, 17% on Ca, 16% on Fe and 12% on C, and moves the atoms mostly along b. O moves furthest.", "The forces are those of its calculated antiferromagnetic order at 0 K."]}, "run_times": {"this_property": ["r²SCAN+U single point, 425 runs (spin-polarised): from 37 s (60 atoms, 36 k-points) to 9.9 min (120 atoms, 18 k-points) on 16 vCPUs, summing to 16 h.", "PBEsol+U single point, 3 runs (60 atoms, spin-polarised): from 18 s (18 k-points) to 66 s (72 k-points) on 16 vCPUs (AMD EPYC), summing to 1.7 min.", "PBEsol+U search for the lowest filling of the orbitals (60 atoms, 6 k-points, spin-polarised, light settings): 81 s on 16 vCPUs (AMD EPYC).", "PBEsol+U relaxation (60 atoms, 18 k-points, spin-polarised, 6 steps): 33 s on 16 vCPUs (AMD EPYC).", "PBEsol+U single point with band energies, 2 runs (60 atoms, 72 k-points, spin-polarised): 57 s (bands at 31 k-points) and 78 s (bands at 52 k-points) on 16 vCPUs (AMD EPYC).", "PBEsol+U DFPT permittivity and Born charges with their ground state (60 atoms, 18 k-points, further k-points of its own for the field's response, spin-polarised): 4.7 min on 16 vCPUs (AMD EPYC).", "phonopy, phonon spectrum and thermal properties from given force constants (30 atoms): 52 s on 4 vCPUs (Intel Xeon).", "phonopy, phonon density of states from given force constants (30 atoms): 19 s on 4 vCPUs (Intel Xeon).", "phonopy, phonon dispersion from given force constants (30 atoms): 2 s on 4 vCPUs (Intel Xeon).", "Together these used 266 vCPU-hours."]}}